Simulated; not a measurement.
{"material": "amorphous B₅₆Al₁₈Mg₁₈Si₈ oxide", "family": "silicate glasses and oxynitrides", "design": {"base": "B", "second": "Al", "second_percent": 18, "third": "Si", "third_percent": 8, "fourth": "Mg", "fourth_percent": 18, "nitrogen": 0}, "nominal_atomic_percent": {"Al": 7.35, "B": 22.86, "Mg": 7.35, "O": 59.18, "Si": 3.27}, "method": "The learned potential PET-MAD-S 1.6 cooled 6 melts of about 99 atoms (starting temperature 2800 to 3400 K) at 78 to 94 K/ps, with its pressure corrected to DFT's, to 45% of their starting temperature, and then to 300 K in a few ps. r²SCAN+rVV10 then relaxed each glass's atoms and volume at 0 K. Springs kept the hot anions from pairing. So fast a quench leaves more disorder than a real glass has, and the composition may really crystallise or unmix. VASP then calculated the cells in r²SCAN+rVV10 at one k-point, without spin. A learned potential proposes how the ions follow a strain or a field, and directions in which it slides are pinned. That can leave one cell's modulus a fifth too high. The moduli are Voigt's averages, an upper bound. Neighbours are counted within 1.32 times the cation's usual distance to its three nearest anions, and their means are over the cations. The mean bond length averages each kind of bond's median. The formation energy is from the elements' crystals and molecules, with no correction. The electrons' responses are plain r²SCAN's. The spectrum is of independent electrons on a finer mesh, with the empty bands raised by HSE06's shift. Tauc's line is fitted where α is 30,000 to 200,000 per cm, and no gap is given where it ends well below the cells' lowest transitions. The index is at 633 nm, from ε∞ in a finite field, with that spectrum's dispersion.", "check_against_measurements": {"summary": "Against measurements on dense films and bulk glasses of oxides and oxynitrides, this method's mean error, and its root-mean-square error in a change, were: density 1% low and 5% (45 cases); Young's modulus 18% low and 21% (29 cases); index 1% high and 3% (34 cases); dielectric constant κ 3% low and 37% (76 cases); Tauc gap 13% low and 23% (31 cases, and 1 with no value). Over amorphous materials of all sorts, they were 1% high and 2% for 50 bond lengths, and 1% high and 13% for 53 coordination numbers. No formation energy or thermal conductivity was compared.", "properties": {"density": {"bar": "met", "least_change_taken_as_resolved": "12%"}, "Young's modulus": {"bar": "missed, with an error in a change of 21% (23% among films), against a bar of 11% and 64% for predicting no change", "least_change_taken_as_resolved": "26%"}, "refractive index": {"bar": "missed, with an error in a change of 4.1% among films, against a bar of 3.5% and 19% for predicting no change", "least_change_taken_as_resolved": "7%"}, "dielectric constant κ": {"bar": "missed, with an error in a change of 37% (45% among films), against a bar of 15% and 90% for predicting no change", "least_change_taken_as_resolved": "57%"}, "Tauc gap": {"bar": "missed, with an error in a change of 23%, against a bar of 9% and 39% for predicting no change", "least_change_taken_as_resolved": "26%"}, "mean bond length": {"bar": "missed, with an error in a change of 2.7% among films, against a bar of 2% and 22% for predicting no change", "least_change_taken_as_resolved": "4%"}, "mean coordination number": {"bar": "missed, with an error in a change of 13% (15% among films), against a bar of 10% and 69% for predicting no change", "least_change_taken_as_resolved": "17%"}}}, "density_g_per_cm3": {"mean": 2.431, "standard_error": 0.035, "cells": 6}, "youngs_modulus_gpa": {"mean": 67.691, "standard_error": 4.834, "cells": 6}, "refractive_index": {"mean": 1.556, "standard_error": 0.009, "cells": 4}, "static_dielectric_constant": {"mean": 5.844, "standard_error": 0.355, "cells": 4}, "tauc_gap_ev": {"mean": 6.904, "standard_error": 0.078, "cells": 4}, "mean_coordination": {"mean": 3.815, "standard_error": 0.03, "cells": 6}, "mean_bond_length_angstrom": {"mean": 1.651, "standard_error": 0.005, "cells": 6}, "formation_energy_ev_per_atom": {"mean": -2.772, "standard_error": 0.008, "cells": 6}, "neighbours": {"Al": {"O": {"number": 4.591, "median_distance_angstrom": 1.793}}, "B": {"O": {"number": 3.132, "median_distance_angstrom": 1.383}}, "Mg": {"O": {"number": 5.068, "median_distance_angstrom": 2.046}}, "O": {"Al": {"number": 0.574, "median_distance_angstrom": 1.793}, "B": {"number": 1.21, "median_distance_angstrom": 1.383}, "Mg": {"number": 0.634, "median_distance_angstrom": 2.046}, "Si": {"number": 0.216, "median_distance_angstrom": 1.623}}, "Si": {"O": {"number": 4.0, "median_distance_angstrom": 1.623}}}, "spectrum": {"note": "Near and below the gap it includes the defect states that so fast a quench leaves.", "photon_energy_ev": [5.9, 6.4, 6.9, 7.4, 7.9, 8.4, 8.9, 9.4, 9.9], "epsilon_2": [0.001, 0.007, 0.033, 0.096, 0.215, 0.465, 0.771, 1.225, 1.786]}, "notes_on_the_results": {"remarks": ["HSE06's highest filled and lowest empty levels at Γ, which may be a defect's, lie 6.34, 6.03, 6.22, 5.86 eV apart in the cells. It puts the six levels on each side of the gap 1.15 eV further apart, on average, than r²SCAN does.", "Tauc's line is fitted to the cells' mean r²SCAN spectrum of independent electrons, raised by that much, where α is 30,000 to 200,000 cm⁻¹. α first reaches 10,000 cm⁻¹ at 7.10 eV and 100,000 cm⁻¹ at 8.35 eV.", "The cells' own indices are 1.546, 1.577, 1.563, 1.536, and those cells' mean density is 2.431 g/cm³."]}, "run_times": ["melt and quench on the learned potential PET-MAD-S 1.6, 6 runs (98 to 101 atoms): 3,322 to 4,966 s each on 4 vCPUs (AMD EPYC, Intel Xeon).", "r²SCAN+rVV10 relaxation in VASP, 6 runs (98 to 101 atoms): 167 to 423 s each on 16 vCPUs (AMD EPYC, Intel Xeon).", "r²SCAN response to a field in VASP, 4 runs (98 to 101 atoms): 586 to 1,064 s each on 16 vCPUs (AMD EPYC, Intel Xeon).", "r²SCAN+rVV10 force constants in VASP, 4 runs (98 to 101 atoms): 297 to 602 s each on 16 vCPUs (AMD EPYC, Intel Xeon).", "r²SCAN+rVV10 elastic constants in VASP, 6 runs (98 to 101 atoms): 520 to 1,074 s each on 16 vCPUs (AMD EPYC, Intel Xeon).", "HSE06 levels in VASP, 4 runs (98 to 101 atoms): 86 to 131 s each on 16 vCPUs (AMD EPYC).", "r²SCAN optical spectrum in VASP, 4 runs (98 to 101 atoms): 293 to 522 s each on 16 vCPUs (AMD EPYC, Intel Xeon).", "r²SCAN response to a field in VASP (again, by damped steps, as the Born charges had missed their sum rule) (98 atoms): 978 s on 16 vCPUs (Intel Xeon)."]}